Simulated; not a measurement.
{"formula": "La2Fe3IrGe4", "space_group": "P-4m2", "property": "Bader charges", "method": {"name": "r²SCAN, with Bader's analysis of the density", "program": "our DFT code", "known_error": "In our tests on over 100 crystals, our DFT code's and VASP's mean charges of an element differed by 0.01 e in the median, and by about 0.3 e at most, in perchlorates, where our DFT code's match a calculation with all the electrons."}, "notes": ["Sites are numbered by element in the order of the structure's list, and are given only where an element's atoms differ by 0.05 e or more.", "A Bader charge is not an oxidation state: in a salt it's usually smaller, and in an alloy it also counts how the atoms share the space.", "Our own script averages the atoms' charges, and gives any maximum of the density on a bond between two like atoms of a non-metal or metalloid to those atoms.", "Electrons between the atoms, as in an electride, count as an atom's unless the density has a maximum there.", "The values leave out spin–orbit coupling.", "The remaining notes are on the crystal's structure and ground state.", "r²SCAN puts the magnetic metals Cr, Fe and Co too low in energy beside many of their compounds, so one that has been made can seem unstable, most of all where that element is among its competing phases.", "r²SCAN can give a metal moments that are too large, or that the real one lacks, and can choose the wrong order."], "caution": "The crystal's structure or ground state is in some doubt; see the notes after the results.", "structure": {"cell": {"a": 4.17, "c": 10.639}, "sites": [["La", "2g", 0, 0.5, 0.2478], ["Fe", "1a", 0, 0, 0], ["Fe", "1b", 0.5, 0.5, 0], ["Fe", "1c", 0.5, 0.5, 0.5], ["Ir", "1d", 0, 0, 0.5], ["Ge", "2g", 0, 0.5, 0.6243], ["Ge", "2g", 0, 0.5, 0.8783]], "relaxed_in": "r²SCAN", "starting_structure": "a calculated one, made by putting other elements into a structure from the Materials Project or the Crystallography Open Database and relaxing it with the learned potential PET-OMat"}, "values": {"mean_charges_e": {"La": 1.52, "Fe": 0.23, "Ir": -1.14, "Ge": -0.65}, "charges_of_unlike_sites_e": {"Fe1": 0.18, "Fe2": 0.14, "Fe3": 0.39, "Ge1": -0.38, "Ge2": -0.93}, "mean_basin_volumes_Å3": {"La": 21.3, "Fe": 13.8, "Ir": 22.4, "Ge": 19.6}}, "ground_state": {"method": "r²SCAN", "program": "our DFT code", "energy_above_hull_meV_per_atom": 64, "magnetic_order": "antiferromagnetic"}, "notes_on_the_results": {"notes": ["The remaining notes are on the crystal's structure and ground state.", "In its magnetic order, a distortion strains the crystal by up to 1.3%, which is averaged out in the structure that is given."]}, "run_times": {"this_property": ["Our DFT code, r²SCAN single point with Bader charges (20 atoms, 288 k-points, spin-polarised): 3.9 min on 16 vCPUs (AMD EPYC)."]}}